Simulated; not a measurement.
{"formula": "C30H28N2O4", "space_group": "P-1", "property": "band gap", "method": {"name": "HSE06, without phonons or spin–orbit coupling, but for the values that name the coupling", "program": "dft", "known_error": ""}, "notes": ["Coordinates of k are in the reciprocal axes of the conventional cell."], "structure": {"cell": {"a": 5.793, "b": 8.231, "c": 12.756, "alpha": 71.89, "beta": 83.07, "gamma": 80.05}, "sites": [["C", "2i", 0.0108, 0.345, 0.4816], ["C", "2i", 0.1079, 0.6383, 0.4197], ["C", "2i", 0.1152, 0.4764, 0.4041], ["C", "2i", 0.1164, 0.4451, 0.2151], ["C", "2i", 0.1414, 0.8329, 0.2222], ["C", "2i", 0.1577, 0.9516, 0.3763], ["C", "2i", 0.2224, 0.7881, 0.3395], ["C", "2i", 0.2664, 0.3336, 0.0458], ["C", "2i", 0.2884, 0.3587, 0.1462], ["C", "2i", 0.3148, 0.7936, 0.8426], ["C", "2i", 0.3347, 0.8189, 0.9442], ["C", "2i", 0.4559, 0.333, 0.3087], ["C", "2i", 0.459, 0.2434, 0.001], ["C", "2i", 0.4933, 0.2954, 0.2011], ["C", "2i", 0.4911, 0.7415, 0.3365], ["H", "2i", -0.0323, 0.9918, 0.3826], ["H", "2i", 0.0231, 0.2253, 0.4618], ["H", "2i", 0.0498, 0.149, 0.7776], ["H", "2i", 0.108, 0.3812, 0.0021], ["H", "2i", 0.2116, 0.7332, 0.183], ["H", "2i", 0.1558, 0.8418, 0.7993], ["H", "2i", 0.2055, 0.9525, 0.171], ["H", "2i", 0.1876, 0.8883, 0.9812], ["H", "2i", 0.2274, 0.9346, 0.4553], ["H", "2i", 0.2364, 0.0555, 0.3144], ["H", "2i", 0.4299, 0.1468, 0.7168], ["H", "2i", 0.4465, 0.2223, 0.9222], ["H", "2i", 0.4482, 0.2904, 0.5809], ["H", "2i", 0.4445, 0.367, 0.6961], ["O", "2i", 0.083, 0.4861, 0.8031], ["O", "2i", 0.4182, 0.7145, 0.6155], ["N", "2i", 0.2316, 0.433, 0.3085]], "relaxed_in": "r²SCAN+rVV10", "starting_structure": "a measured one from the Crystallography Open Database"}, "values": {"band_gap_eV": 3.53, "gap_type": "indirect", "valence_top_at": "Γ", "conduction_bottom_at": "zone-boundary point k = (0.5, 0.5, 0)", "least_direct_gap_eV": 3.65, "least_direct_gap_at": "zone-boundary point k = (0, 0, 0.5)", "band_gap_with_spin_orbit_eV": 3.53}, "ground_state": {"method": "r²SCAN+rVV10", "program": "dft", "energy_above_hull_meV_per_atom": 161, "band_gap_eV": 2.75, "magnetic_order": "none"}, "notes_on_the_results": {"notes": ["Spin–orbit coupling doesn't change the gap in r²SCAN on this structure, and so is taken not to change HSE06's."]}, "run_times": {"this_property": ["HSE06 single point with band energies (64 atoms, 24 k-points, bands at 4 k-points): 42 s on 32 vCPUs (Intel Xeon).", "r²SCAN single point, 2 runs (64 atoms): 21 s (84 k-points) and 27 s (24 k-points) on 16 vCPUs (Intel Xeon).", "r²SCAN single point with band energies, 3 runs (64 atoms, 24 k-points): from 6 s (bands at 15 k-points) to 30 s (bands at 110 k-points) on 16 vCPUs (AMD EPYC), summing to 50 s.", "r²SCAN+SOC single point with band energies (64 atoms, 24 k-points, with a search for the band edges over many further k-points): 27 s on 16 vCPUs (AMD EPYC).", "Together these used 56 vCPU-minutes.", "Of these, the runs added for a study of the band edges with spin–orbit coupling (methods run: r²SCAN, r²SCAN+SOC) used 33 vCPU-minutes.", "A calculation may also rest on runs that weren't added for it."]}}